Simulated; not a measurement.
{"conductor": "NiAl (CsCl type)", "boundary": "Σ5 (310)[001] symmetric tilt boundary", "disorientation_deg": 36.9, "guest": "Sn in place of Al", "series": ["The resistance that guests add to the Σ5 (310)[001] symmetric tilt boundary of NiAl (CsCl type)", "The resistance that Sn adds to conductors' grain boundaries"], "method": "Landauer transmission at zero bias between two semi-infinite perfect crystals, from plane-wave PAW DFT in our DFT code, in r²SCAN, PBEsol and LAK (the meta-GGA of Lebeda, Aschebrock and Kümmel), all on one structure. The junction's potential comes from a slab of 110 atoms, with about 15 Å or more of each crystal, k-points that span 38 Å or more, a Gaussian smearing of 0.1 eV and no search for lower electronic states. Each crystal's potential comes from a bulk run of its own. The plane waves fade out smoothly around 480 eV in r²SCAN, 360 eV in PBEsol and 570 eV in LAK. The conductance per area, G, is averaged over the electrons' energies at 300 K, with the atoms at rest, and is summed over 1,184 inequivalent k-points in r²SCAN, which the program refined. With G₁ and G₂ the perfect crystals' ballistic conductances, the specific resistance is 1/G − (1/G₁ + 1/G₂)/2, a formula that takes the arriving electrons' directions to be randomised. 1 fΩ m² is 10⁻¹⁵ Ω m². Those sizes and methods are of the cell with 3.86 guests per nm². The clean boundary has the same cutoffs, in its own repeat.", "structure_found_by": "The clean boundary is flat, ordered and at 0 K. 664 trials on interatomic potentials, ranked by the learned potential PET-MAD, proposed its forms, at the crystal's own composition. r²SCAN relaxed the best in a periodic bicrystal, whose boundaries are about 13 Å apart, and this is the lowest that ended soundly, or the simplest that ties with it. It was then set between two perfect crystals at r²SCAN's lattice, which were held at the offset of that bicrystal's grains, and r²SCAN relaxed the 19 Å between them again, in a slab with about 7 Å or more of each. At 1.29 guests per nm², a learned potential proposed the guest's sites, r²SCAN relaxed 4 of them, and the lowest sound one was taken. Each denser cell starts from that site in a smaller repeat, with no new search, so it needn't be the lowest form at its coverage, and whether it would form wasn't calculated. Every cell was relaxed as a bicrystal with guests at one of its two boundaries, whose grains could part and slide, and then between perfect crystals as the clean one was. The guests are an ordered array, and not a random one. The dilute guest had no moment over 0.1 μB, so no cell has spin.", "tests": "On 15 ordered grain boundaries in 11 conductors, 25 Å of each crystal in the slab changed the resistance by at most 0.5%. Relaxing a region about 10 Å thicker around each of those boundaries changed its resistance by at most 2%. As a second code, SIESTA with TBtrans repeated 200 of our smaller ordered boundaries in PBEsol, on the same structures and by the same formula. Of those, 95 had a guest, and 183 were drawn at random. It gave no result on 2 more. Our DFT code's whole resistance differed from SIESTA's by a median 1.3%, and by at most 20%. In seven null tests, in which the guest was the host's own atom in a shaken supercell, the resistance came within 1.5% of the clean boundary's, and our margin for a real change is twice that. Without the refined run, what the guests add in the main method moved by a median 0.2% of the clean boundary's resistance, and by at most 3%, in 51 cells of 19 cases. A null test at copper's coherent twin was then 3.6% off, so without that run the margin is 7% at a boundary that reflects under a tenth.", "lab_check": "We found no usable measurement of what a known amount of an impurity adds to a boundary's resistance. On elemental metals' clean boundaries this method missed its lab check, as in earlier studies, since real polycrystals resisted up to several times as much.", "the_dilute_site": {"about": "In r²SCAN, PBEsol and RPBE, on r²SCAN's structures, scaled to each method's lattice, at a fixed length and at 0 K. A negative energy favours the boundary over the guest's lowest such site in the bulk. In 20 tests, twice the area moved such an energy by about 0.04 eV on average (3 to 6% of the mean size), and by 0.2 eV at most. The lab check above isn't of these energies.", "sort": "in place of Al", "distance_from_the_boundary's_plane_A": 0.0, "segregation_energy_eV": {"r²SCAN": -0.89, "PBEsol": -0.81, "RPBE": -0.8}}, "by_coverage": [{"guests_per_nm2": 1.29, "guests'_spacing_along_their_rows_and_between_those_A": [8.6, 9.0], "doubts": ["Some of these results are doubtful; see the notes after them."], "results": {"r²SCAN": {"specific_resistance_fOhm_m2": 0.614, "conductance_per_fOhm_m2": 0.6198, "perfect_crystal's_ballistic_conductance_per_fOhm_m2": 1.0, "percent_of_channels_reflected": 38.1, "program's_estimate_of_the_k_sum's_error_in_the_conductance_percent": 0.8}, "PBEsol": {"specific_resistance_fOhm_m2": 0.592, "conductance_per_fOhm_m2": 0.6307, "perfect_crystal's_ballistic_conductance_per_fOhm_m2": 1.01, "percent_of_channels_reflected": 37.3, "program's_estimate_of_the_k_sum's_error_in_the_conductance_percent": 0.8}, "LAK": {"specific_resistance_fOhm_m2": 0.639, "conductance_per_fOhm_m2": 0.6093, "perfect_crystal's_ballistic_conductance_per_fOhm_m2": 0.998, "percent_of_channels_reflected": 38.9, "program's_estimate_of_the_k_sum's_error_in_the_conductance_percent": 0.8}}, "clean_boundary's_specific_resistance_fOhm_m2": {"r²SCAN": 0.575, "PBEsol": 0.556, "LAK": 0.595}, "added_resistance_fOhm_m2": {"r²SCAN": 0.039, "PBEsol": 0.036, "LAK": 0.044}, "added_as_percent_of_the_clean": {"r²SCAN": 7, "PBEsol": 6, "LAK": 7}, "agreement": "All 3 methods with a value have it raise the resistance, by 6% to 7%.", "in_r²SCAN": {"guest's_neighbours_within_1.25_times_its_shortest_bonds_A": {"Ni": [2.65, 2.65, 2.65, 2.65, 2.67, 2.67, 2.67, 2.67], "Al": [2.92, 2.92, 2.98, 2.98, 3.11, 3.11]}, "widening_over_the_clean_boundary_A": 0.05, "grains'_slide_from_the_start_A": 0.0, "largest_change_in_a_distance_under_3.5_A_from_the_start_A": 0.01, "guest's_Bader_charge_e": "left out, as the program doubted its basins"}, "notes_on_the_results": {"doubts": ["In r²SCAN and PBEsol and LAK this cell or the clean one lacks the second, refined self-consistent run, so their difference is less sure."]}}, {"guests_per_nm2": 3.86, "guests'_spacing_along_their_rows_and_between_those_A": [2.9, 9.0], "doubts": ["Some of these results are doubtful; see the notes after them."], "results": {"r²SCAN": {"specific_resistance_fOhm_m2": 0.705, "conductance_per_fOhm_m2": 0.5867, "perfect_crystal's_ballistic_conductance_per_fOhm_m2": 1.0, "percent_of_channels_reflected": 41.4, "program's_estimate_of_the_k_sum's_error_in_the_conductance_percent": 0.7}, "PBEsol": {"specific_resistance_fOhm_m2": 0.673, "conductance_per_fOhm_m2": 0.6, "perfect_crystal's_ballistic_conductance_per_fOhm_m2": 1.01, "percent_of_channels_reflected": 40.4, "program's_estimate_of_the_k_sum's_error_in_the_conductance_percent": 0.6}, "LAK": {"specific_resistance_fOhm_m2": 0.742, "conductance_per_fOhm_m2": 0.5732, "perfect_crystal's_ballistic_conductance_per_fOhm_m2": 0.998, "percent_of_channels_reflected": 42.5, "program's_estimate_of_the_k_sum's_error_in_the_conductance_percent": 0.7}}, "clean_boundary's_specific_resistance_fOhm_m2": {"r²SCAN": 0.575, "PBEsol": 0.556, "LAK": 0.595}, "added_resistance_fOhm_m2": {"r²SCAN": 0.131, "PBEsol": 0.117, "LAK": 0.147}, "added_as_percent_of_the_clean": {"r²SCAN": 23, "PBEsol": 21, "LAK": 25}, "agreement": "All 3 methods with a value have it raise the resistance, by 21% to 25%.", "in_r²SCAN": {"guest's_neighbours_within_1.25_times_its_shortest_bonds_A": {"Ni": [2.68, 2.68, 2.68, 2.68, 2.7, 2.7, 2.7, 2.7], "Sn": [2.86, 2.86], "Al": [2.99, 2.99, 3.17, 3.17]}, "widening_over_the_clean_boundary_A": 0.14, "grains'_slide_from_the_start_A": 0.01, "largest_change_in_a_distance_under_3.5_A_from_the_start_A": 0.09, "guest's_Bader_charge_e": "left out, as the program doubted its basins"}, "notes_on_the_results": {"doubts": ["In r²SCAN and PBEsol and LAK this cell or the clean one lacks the second, refined self-consistent run, so their difference is less sure."]}}], "the_boundary": {"about": "In r²SCAN, for the clean boundary in the periodic bicrystal. A bond joins unlike atoms within 3.1 Å. An atom is disturbed if its neighbours lie, as a root mean square, over a tenth of the shortest bond from their places in either grain.", "lattice_constants_A": [2.864, 2.864, 2.864], "energy_J_m2": 1.22, "excess_volume_A3_per_A2": 0.39, "repeat's_area_A2": 25.9, "the_boundary's_plane_is": "a mirror", "disturbed_atoms_per_nm2": 38.6, "net_bonds_missing_per_nm2": 15.4, "shortest_distances_A": {"bicrystal": {"Al–Al": 2.55, "Al–Ni": 2.41, "Ni–Ni": 2.36}, "bulk": {"Al–Al": 2.86, "Al–Ni": 2.48, "Ni–Ni": 2.86}}}, "structure_at_3.86_guests_per_nm2": {"guest's_place_among_the_atoms_between_counted_from_0": 20, "repeat_in_the_plane_A": [[2.8638, 0.0, 0.0], [0.0, 9.056, 0.0]], "lower_crystal": {"fills_the_heights_below_A": 3.365, "vectors_A": [[2.8638, 0.0, 0.0], [0.0, 9.056, 0.0], [0.0, -2.7168, 0.9056]], "atoms_A": [["Ni", 0.001, 5.43, 4.723], ["Al", 1.433, 4.525, 6.534]]}, "atoms_between_A": [["Al", 1.433, 3.614, 3.827], ["Ni", 0.001, 8.149, 3.796], ["Al", 1.433, 0.907, 4.725], ["Ni", 0.001, 5.432, 4.72], ["Al", 1.433, 7.255, 5.612], ["Ni", 0.001, 2.705, 5.655], ["Ni", 0.001, 0.008, 6.534], ["Al", 1.433, 4.527, 6.532], ["Ni", 0.001, 6.36, 7.408], ["Al", 1.433, 1.798, 7.474], ["Al", 1.433, 8.167, 8.335], ["Ni", 0.001, 3.623, 8.357], ["Al", 1.433, 5.447, 9.213], ["Ni", 0.001, 0.871, 9.337], ["Ni", 0.001, 7.277, 10.11], ["Al", 1.433, 2.699, 10.144], ["Ni", 0.001, 4.534, 11.007], ["Al", 1.433, 9.042, 11.222], ["Al", 1.433, 6.406, 11.843], ["Ni", 0.001, 1.812, 11.91], ["Sn", 1.433, 3.717, 13.145], ["Ni", 0.001, 8.072, 13.145], ["Ni", 0.001, 1.812, 14.38], ["Al", 1.433, 6.406, 14.448], ["Al", 1.433, 9.042, 15.069], ["Ni", 0.001, 4.534, 15.283], ["Al", 1.433, 2.699, 16.146], ["Ni", 0.001, 7.277, 16.18], ["Ni", 0.001, 0.871, 16.954], ["Al", 1.433, 5.447, 17.077], ["Ni", 0.001, 3.623, 17.933], ["Al", 1.433, 8.167, 17.956], ["Al", 1.433, 1.798, 18.816], ["Ni", 0.001, 6.359, 18.882], ["Al", 1.433, 4.527, 19.758], ["Ni", 0.001, 0.008, 19.756], ["Al", 1.433, 7.255, 20.678], ["Ni", 0.001, 2.705, 20.635], ["Al", 1.433, 0.907, 21.565], ["Ni", 0.001, 5.432, 21.57], ["Al", 1.433, 3.614, 22.463], ["Ni", 0.001, 8.149, 22.494]], "upper_crystal": {"fills_the_heights_above_A": 22.926, "vectors_A": [[-2.8638, 0.0, 0.0], [0.0, -9.056, 0.0], [0.0, 2.7168, 0.9056]], "atoms_A": [["Ni", 2.865, 3.619, 17.945], ["Al", 1.433, 4.525, 19.756]]}}, "run_times": ["r²SCAN relaxation between two leads, in our DFT code (74 atoms): 13 s on one H200.", "r²SCAN relaxation of a bicrystal and its third vector, in our DFT code (168 atoms): 166 s on 32 vCPUs (AMD EPYC 9755).", "r²SCAN relaxation of a bicrystal and its third vector, in our DFT code (168 atoms): 9 s on one H200.", "r²SCAN relaxation between two leads, in our DFT code, 2 runs (74 to 222 atoms): 70 to 560 s each on 32 vCPUs (AMD EPYC, AMD EPYC 9755).", "r²SCAN transmission in our DFT code (330 atoms): 394 s on one H100.", "PBEsol transmission in our DFT code (330 atoms): 352 s on one H100.", "LAK transmission in our DFT code (330 atoms): 474 s on one H100.", "r²SCAN transmission in our DFT code, 2 runs (110 atoms): 701 to 1,785 s each on 32 vCPUs (AMD EPYC 9755, Intel Xeon).", "PBEsol transmission in our DFT code, 2 runs (110 atoms): 634 to 1,767 s each on 32 vCPUs (AMD EPYC 9755, Intel Xeon).", "LAK transmission in our DFT code, 2 runs (110 atoms): 536 to 2,340 s each on 32 vCPUs (AMD EPYC, AMD EPYC 9755).", "r²SCAN relaxation of a bicrystal and its third vector, in our DFT code, 2 runs (56 atoms): 21 to 105 s each on 16 vCPUs (AMD EPYC, Intel Xeon 6975P-C)."]}